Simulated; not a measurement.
{"material": "monolayer MoSSe (Se side down) on VTe₂", "family": "contacts to monolayer semiconductors", "design": {"channel": "Se-down-MoSSe", "contact": "VTe2", "face": null}, "system": "monolayer MoSSe (Se side down) on VTe₂", "channel": "MoSSe (Se side down)", "contact": "VTe₂", "contact_structure": "1T", "contact_face": "(0001)", "method": "One unstrained sheet on a slab of the contact, relaxed in r²SCAN+rVV10 by our DFT code, with 0.1 eV of Gaussian smearing, from a structure that the learned potential PET-MAD had chosen and relaxed. The free sheet's HSE06 band edges, with spin–orbit shifts from r²SCAN in VASP, are placed by the electrostatic potential at the sheet's innermost atoms. The values are the cells' weighted mean.", "check_against_measurements": {"summary": "Against published spectra of 18 monolayers on clean conductors (such as those of Bruix et al.), hole barriers were 0.20 eV off (root mean square, and 0.64 at worst), and the change from one channel to another 0.13 eV off, while three monolayer transistors' electron barriers (Xing et al. and Liu et al.) were 0.16 to 0.63 eV under the calculated ones. The change from one contact to another is much less sure: in those spectra it was 0.23 eV off, no better than predicting no change (0.20), and in devices, mostly of thicker flakes that were calculated as one sheet, it was 0.34 eV off against 0.42, a gain that rests on one laboratory's series, with only 5 of 14 large calculated changes measured at half their size or more. One more measured contact gave no result, as its relaxation didn't settle. A later comparison, with one spectrum each of MoSSe, WSSe, PtTe₂, phosphorene, arsenene and PbI₂ (such as that of Sakano et al.), was worse: their hole barriers were 0.38 eV off (0.73 for phosphorene), and a change of channel 0.41 eV, against 0.73 for predicting none. Beyond those, only the dichalcogenides of Mo and W, PtSe₂, InSe and GaSe were compared. The other properties, the metallic compounds and most of the other contacts weren't.", "properties": {"electron barrier": {"bar": "missed, with an error of 0.23 eV in a change of contact in spectra, against 0.20 for predicting no change, though it met the bar in devices and, over all the spectra, for a change of channel", "least_change_taken_as_resolved": "0.45 eV"}, "hole barrier": {"bar": "missed, with an error of 0.23 eV in a change of contact in spectra, against 0.20 for predicting no change, though it met the bar in devices and, over all the spectra, for a change of channel", "least_change_taken_as_resolved": "0.45 eV"}}, "failed": {"a barrier's change between two contacts, against spectra": "an error in a change of 0.23 eV, against a bar of 0.40 and 0.20 for predicting no change, though it beat that against devices"}}, "limits": "This is an ideal, clean and static contact to an undoped sheet, unlike a metal that is evaporated straight onto one. The free sheet's edges are moved rigidly, which leaves out the contact's screening of the gap and the mixing of their states. Barriers read from transistors can be far lower. Only pure Fe, Co and Ni have spin, and no charge density wave is looked for, though a contact's free top layer can relax into one. The sheet can shift one thin slab's work function by up to about 0.3 eV.", "notes": ["its edges are moved with the potential at its middle, so once carriers enter a band that lies on one side, the barriers can be off by about 0.3 eV"], "definitions": "The electron barrier is the sheet's conduction edge less the Fermi level, and the hole barrier the Fermi level less its valence edge. The spacing is between the two facing planes of atoms. The work of separation parts the two without letting either relax.", "free_sheet": {"structure": "Janus 2H", "lattice_A": [3.237, 3.237], "ionisation_energy_eV": 5.588, "electron_affinity_eV": 3.641}, "values": {"electron_barrier_eV": 1.196, "hole_barrier_eV": 0.751, "work_function_of_slab_underside_eV": 4.832, "vacuum_level_change_on_adding_sheet_eV": 0.748, "rigid_work_of_separation_J_per_m2": 0.29, "spacing_between_outer_planes_A": 3.659}, "cells": [{"contact_thickness": "2 layers", "contact_strains": [0.0006, 0.0006], "area_A2": 145.16, "weight": 1, "values": {"electron_barrier_eV": 1.196, "hole_barrier_eV": 0.751, "work_function_of_slab_underside_eV": 4.832, "vacuum_level_change_on_adding_sheet_eV": 0.748, "rigid_work_of_separation_J_per_m2": 0.29, "spacing_between_outer_planes_A": 3.659}, "largest_force_eV_per_A": 0.033, "structure_from_learned_potential": {"cell_A": [[12.947, 0.0, 0.0], [-6.473, 11.212, 0.0], [0.0, 0.0, 31.286]], "symbols": ["Mo", "S", "Se", "Mo", "S", "Se", "Mo", "S", "Se", "Mo", "S", "Se", "Mo", "S", "Se", "Mo", "S", "Se", "Mo", "S", "Se", "Mo", "S", "Se", "Mo", "S", "Se", "Mo", "S", "Se", "Mo", "S", "Se", "Mo", "S", "Se", "Mo", "S", "Se", "Mo", "S", "Se", "Mo", "S", "Se", "Mo", "S", "Se", "Te", "Te", "Te", "Te", "Te", "Te", "Te", "Te", "Te", "Te", "Te", "Te", "Te", "V", "V", "V", "V", "V", "V", "V", "V", "V", "V", "V", "V", "V", "Te", "Te", "Te", "Te", "Te", "Te", "Te", "Te", "Te", "Te", "Te", "Te", "Te", "Te", "Te", "Te", "Te", "Te", "Te", "Te", "Te", "Te", "Te", "Te", "Te", "Te", "V", "V", "V", "V", "V", "V", "V", "V", "V", "V", "V", "V", "V", "Te", "Te", "Te", "Te", "Te", "Te", "Te", "Te", "Te", "Te", "Te", "Te", "Te"], "positions_A": [[-0.402, 1.434, 22.734], [-0.404, 3.297, 24.269], [-0.408, 3.307, 21.06], [-2.026, 4.234, 22.746], [-2.024, 6.098, 24.285], [-2.027, 6.111, 21.08], [-3.641, 7.042, 22.76], [-3.642, 8.914, 24.286], [-3.628, 8.911, 21.081], [-5.255, 9.848, 22.748], [-5.259, 11.718, 24.27], [-5.246, 11.713, 21.061], [2.84, 1.434, 22.742], [2.836, 3.303, 24.269], [2.837, 3.299, 21.057], [1.215, 4.232, 22.741], [1.221, 6.097, 24.276], [1.208, 6.101, 21.066], [-0.403, 7.034, 22.758], [-0.395, 8.907, 24.284], [-0.402, 8.898, 21.078], [-2.015, 9.842, 22.759], [-2.016, 11.718, 24.277], [-2.01, 11.702, 21.068], [6.077, 1.433, 22.741], [6.069, 3.302, 24.268], [6.075, 3.303, 21.057], [4.453, 4.236, 22.736], [4.451, 6.102, 24.269], [4.454, 6.107, 21.057], [2.834, 7.035, 22.74], [2.84, 8.905, 24.268], [2.836, 8.9, 21.058], [1.221, 9.837, 22.745], [1.221, 11.711, 24.268], [1.218, 11.701, 21.058], [9.308, 1.432, 22.733], [9.302, 3.296, 24.269], [9.303, 3.308, 21.059], [7.687, 4.239, 22.742], [7.68, 6.104, 24.278], [7.693, 6.117, 21.069], [6.069, 7.043, 22.742], [6.067, 8.912, 24.27], [6.083, 8.914, 21.06], [4.454, 9.843, 22.734], [4.452, 11.711, 24.262], [4.456, 11.712, 21.049], [-0.009, -0.02, 17.304], [3.473, 0.847, 17.304], [0.994, 3.436, 17.309], [-1.49, 6.023, 17.296], [-3.991, 8.603, 17.293], [6.966, 1.71, 17.307], [4.478, 4.296, 17.312], [1.993, 6.893, 17.306], [-0.505, 9.479, 17.295], [10.459, 2.569, 17.306], [7.969, 5.152, 17.304], [5.474, 7.744, 17.306], [2.983, 10.34, 17.306], [1.488, 1.42, 15.607], [4.976, 2.284, 15.611], [2.49, 4.871, 15.612], [0.002, 7.46, 15.603], [-2.496, 10.048, 15.601], [8.465, 3.141, 15.607], [5.972, 5.73, 15.61], [3.484, 8.323, 15.607], [0.995, 10.912, 15.604], [-0.994, 4.004, 15.606], [-3.487, 6.59, 15.602], [6.963, 9.181, 15.603], [10.952, 0.557, 15.605], [-0.5, 1.999, 13.908], [2.984, 2.863, 13.914], [0.5, 5.448, 13.911], [-1.994, 8.036, 13.908], [-4.488, 10.625, 13.907], [6.47, 3.722, 13.913], [3.982, 6.31, 13.913], [1.493, 8.901, 13.908], [5.473, 0.278, 13.909], [9.958, 4.582, 13.908], [7.464, 7.17, 13.909], [4.975, 9.761, 13.906], [8.961, 1.137, 13.907], [0.0, 0.0, 10.4], [3.486, 0.862, 10.4], [0.996, 3.45, 10.4], [-1.494, 6.037, 10.4], [-3.984, 8.625, 10.4], [6.971, 1.725, 10.4], [4.482, 4.312, 10.4], [1.992, 6.9, 10.4], [-0.498, 9.487, 10.4], [10.457, 2.587, 10.4], [7.967, 5.175, 10.4], [5.477, 7.762, 10.4], [2.988, 10.35, 10.4], [1.494, 1.438, 8.704], [4.98, 2.3, 8.704], [2.49, 4.887, 8.704], [0.0, 7.475, 8.704], [-2.49, 10.062, 8.704], [8.465, 3.162, 8.704], [5.975, 5.75, 8.704], [3.486, 8.337, 8.704], [0.996, 10.925, 8.704], [-0.996, 4.025, 8.704], [-3.486, 6.612, 8.704], [6.971, 9.2, 8.704], [10.955, 0.575, 8.704], [-0.498, 2.012, 7.0], [2.988, 2.875, 7.0], [0.498, 5.462, 7.0], [-1.992, 8.05, 7.0], [-4.482, 10.637, 7.0], [6.473, 3.737, 7.0], [3.984, 6.325, 7.0], [1.494, 8.912, 7.0], [5.477, 0.288, 7.0], [9.959, 4.6, 7.0], [7.469, 7.187, 7.0], [4.98, 9.775, 7.0], [8.963, 1.15, 7.0]]}, "structure_after_dft": {"cell_A": [[12.947, 0.0, 0.0], [-6.473, 11.212, 0.0], [0.0, 0.0, 31.286]], "symbols": ["Mo", "S", "Se", "Mo", "S", "Se", "Mo", "S", "Se", "Mo", "S", "Se", "Mo", "S", "Se", "Mo", "S", "Se", "Mo", "S", "Se", "Mo", "S", "Se", "Mo", "S", "Se", "Mo", "S", "Se", "Mo", "S", "Se", "Mo", "S", "Se", "Mo", "S", "Se", "Mo", "S", "Se", "Mo", "S", "Se", "Mo", "S", "Se", "Te", "Te", "Te", "Te", "Te", "Te", "Te", "Te", "Te", "Te", "Te", "Te", "Te", "V", "V", "V", "V", "V", "V", "V", "V", "V", "V", "V", "V", "V", "Te", "Te", "Te", "Te", "Te", "Te", "Te", "Te", "Te", "Te", "Te", "Te", "Te", "Te", "Te", "Te", "Te", "Te", "Te", "Te", "Te", "Te", "Te", "Te", "Te", "Te", "V", "V", "V", "V", "V", "V", "V", "V", "V", "V", "V", "V", "V", "Te", "Te", "Te", "Te", "Te", "Te", "Te", "Te", "Te", "Te", "Te", "Te", "Te"], "positions_A": [[-0.398, 1.437, 22.65], [-0.4, 3.299, 24.179], [-0.409, 3.308, 20.964], [-2.024, 4.239, 22.664], [-2.022, 6.101, 24.2], [-2.029, 6.115, 20.99], [-3.639, 7.049, 22.682], [-3.636, 8.921, 24.201], [-3.623, 8.917, 20.993], [-5.25, 9.854, 22.667], [-5.251, 11.725, 24.181], [-5.24, 11.717, 20.965], [2.848, 1.438, 22.657], [2.843, 3.307, 24.176], [2.84, 3.302, 20.957], [1.219, 4.233, 22.656], [1.225, 6.097, 24.187], [1.205, 6.101, 20.972], [-0.401, 7.035, 22.679], [-0.388, 8.909, 24.199], [-0.4, 8.898, 20.989], [-2.009, 9.847, 22.68], [-2.007, 11.725, 24.188], [-2.002, 11.705, 20.975], [6.083, 1.439, 22.656], [6.073, 3.31, 24.176], [6.079, 3.31, 20.959], [4.457, 4.242, 22.649], [4.454, 6.107, 24.176], [4.454, 6.113, 20.958], [2.835, 7.037, 22.655], [2.845, 8.908, 24.178], [2.835, 8.903, 20.962], [1.225, 9.841, 22.662], [1.228, 11.716, 24.178], [1.223, 11.705, 20.962], [9.312, 1.438, 22.649], [9.304, 3.302, 24.18], [9.303, 3.315, 20.964], [7.689, 4.248, 22.658], [7.68, 6.112, 24.19], [7.694, 6.128, 20.977], [6.07, 7.051, 22.659], [6.07, 8.92, 24.181], [6.085, 8.922, 20.966], [4.457, 9.848, 22.649], [4.457, 11.716, 24.171], [4.458, 11.716, 20.952], [-0.039, -0.017, 17.334], [3.436, 0.9, 17.318], [1.013, 3.447, 17.325], [-1.436, 6.031, 17.252], [-4.019, 8.595, 17.238], [6.974, 1.748, 17.324], [4.481, 4.312, 17.356], [2.038, 6.934, 17.32], [-0.507, 9.547, 17.261], [10.493, 2.566, 17.337], [7.972, 5.116, 17.312], [5.454, 7.747, 17.321], [2.986, 10.389, 17.337], [1.396, 1.404, 15.598], [4.964, 2.349, 15.595], [2.538, 4.893, 15.596], [0.12, 7.544, 15.604], [-2.567, 10.159, 15.606], [8.557, 3.094, 15.597], [5.946, 5.7, 15.595], [3.485, 8.438, 15.596], [1.047, 11.035, 15.59], [-0.929, 3.93, 15.591], [-3.492, 6.485, 15.608], [6.837, 9.191, 15.594], [10.945, 0.57, 15.584], [-0.498, 1.989, 13.85], [2.97, 2.871, 13.922], [0.518, 5.473, 13.934], [-1.991, 8.058, 13.99], [-4.531, 10.625, 13.9], [6.494, 3.727, 13.916], [3.985, 6.345, 13.918], [1.506, 8.969, 13.882], [5.469, 0.315, 13.922], [9.999, 4.563, 13.888], [7.462, 7.169, 13.937], [4.952, 9.786, 13.846], [8.984, 1.163, 13.843], [0.0, 0.0, 10.524], [3.486, 0.862, 10.524], [0.996, 3.45, 10.524], [-1.494, 6.037, 10.524], [-3.984, 8.625, 10.524], [6.971, 1.725, 10.524], [4.482, 4.312, 10.524], [1.992, 6.9, 10.524], [-0.498, 9.487, 10.524], [10.457, 2.587, 10.524], [7.967, 5.175, 10.524], [5.477, 7.762, 10.524], [2.988, 10.35, 10.524], [1.494, 1.438, 8.833], [4.98, 2.3, 8.833], [2.49, 4.887, 8.833], [0.0, 7.475, 8.833], [-2.49, 10.062, 8.833], [8.465, 3.162, 8.833], [5.975, 5.75, 8.833], [3.486, 8.337, 8.833], [0.996, 10.925, 8.833], [-0.996, 4.025, 8.833], [-3.486, 6.612, 8.833], [6.971, 9.2, 8.833], [10.955, 0.575, 8.833], [-0.498, 2.012, 7.117], [2.988, 2.875, 7.117], [0.498, 5.462, 7.117], [-1.992, 8.05, 7.117], [-4.482, 10.637, 7.117], [6.473, 3.737, 7.117], [3.984, 6.325, 7.117], [1.494, 8.912, 7.117], [5.477, 0.288, 7.117], [9.959, 4.6, 7.117], [7.469, 7.187, 7.117], [4.98, 9.775, 7.117], [8.963, 1.15, 7.117]]}}], "notes_on_the_results": {"notes": ["the contact's top layer has distorted, by up to 0.14 Å, as in a charge density wave that fits this cell or by the sheet's pull, while the slab's bottom was held flat, so the barriers and the step in the vacuum level include any change that this makes in the contact", "the sheet is polar, so its ionisation energy and affinity are those of the side that faces the contact; on the free sheet's far side the vacuum level differs from that side's by +0.74 eV, in r²SCAN"]}, "run_times": ["starting structure from the learned potential PET-MAD (126 atoms): 41 s on 16 vCPUs (AMD EPYC).", "r²SCAN+rVV10 relaxation in our DFT code (126 atoms): 1,373 s on 60 vCPUs (AMD EPYC).", "r²SCAN+rVV10 single point in our DFT code (126 atoms): 214 s on 60 vCPUs (AMD EPYC).", "r²SCAN+rVV10 single points on the whole and its two parts in our DFT code (126 atoms): 332 s on 60 vCPUs (Intel Xeon)."]}